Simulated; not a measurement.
{"formula": "CsNa2Bi", "space_group": "Pmmn", "property": "refractive index and optical absorption", "method": {"name": "r²SCAN with spin–orbit coupling, by independent particles, with the shift that would give HSE06's gap without the coupling, and without excitons, local fields or phonons", "program": "dft"}, "notes": ["Optical spectrum by independent particles, in the DFT code with r²SCAN and spin–orbit coupling, on the structure that r²SCAN+rVV10 relaxed, without excitons, local fields or phonons. Each transition is smeared by 0.1 eV, which limits how well an onset is placed.", "The remaining notes are on the crystal's structure and ground state.", "The ground state's two gaps alone don't show whether spin–orbit coupling has inverted the bands.", "Without spin–orbit coupling, the gap in r²SCAN+rVV10 of a compound of Pb, Bi or Po can be far wider than the real one, as it is in PbTe and Bi₂Te₃.", "With spin–orbit coupling a gap in r²SCAN+rVV10 is usually too narrow, unless the bands are inverted, so it needn't be nearer the real one than the gap without."], "caution": "Some of these results are doubtful; see the notes after them.", "values": {"refractive_index_at_589_nm": null, "onset_of_direct_absorption_at_1_per_μm_eV": null}, "structure": {"origin_choice": 2, "cell": {"a": 5.469, "b": 7.731, "c": 7.537}, "sites": [["Cs", "2a", 0.25, 0.25, 0.0962], ["Na", "4e", 0.25, 0.0384, 0.61], ["Bi", "2b", 0.25, 0.75, 0.3033]], "relaxed_in": "r²SCAN+rVV10", "starting_structure": "a calculated one from the Alexandria database"}, "ground_state": {"method": "r²SCAN+rVV10", "program": "dft", "energy_above_hull_meV_per_atom": 3, "magnetic_order": "none"}, "notes_on_the_results": {"notes": ["Since the unshifted direct gap with the coupling is so narrow, none of the figures in these notes is given as a value.", "Every transition is moved up by 0.01 eV, which without the coupling would make the least direct gap 0.49 eV, as in HSE06. The coupling narrows r²SCAN's least direct gap by 0.33 eV, to 0.14 eV, which the shift makes 0.15 eV. It narrows r²SCAN's band gap by 0.32 eV, and the same change turns the 0.48 eV in HSE06 into 0.15 eV.", "Averaged over polarisations, absorption reaches 1 per μm (10⁴ cm⁻¹) at 0.37 eV, which is 0.22 eV above the band gap of 0.15 eV, and 10 per μm at 1.63 eV. At 589 nm (2.10 eV) it is 32 per μm.", "Some polarisation reaches 1 per μm at 0.15 eV, and at 0.41 eV all of them do, a spread of 0.26 eV. By axis, it is first reached at 0.15 eV along a, 0.41 eV along b and 0.38 eV along c. In between, the strongest absorption falls back to 0.78 per μm, at 0.30 eV.", "Up to 7 eV, the mean ε₂, smoothed by 0.1 eV, has a peak of 11 at 2.3 eV.", "With the ions held, the mean permittivity is 12.74 in the static limit, for a long-wave index of 3.57 and a birefringence of 0.874. At 589 nm the mean refractive index is 3.33 (3.67 along a, 3.08 along b and 3.20 along c), with a birefringence of 0.587. That photon's energy lies above the direct gap, so the index there is the real part of a complex one, and can change fast with the wavelength. The mean index doesn't rise from 656 nm to 486, where it is 3.54 and 2.55, so it has no Abbe number.", "Sunlight (AM1.5G) offers 69.0 mA/cm² above the band gap of 0.15 eV, of which a film 500 nm thick on a mirror, with no reflection at its front, absorbs 66.4. With only the radiative loss of a perfect absorber with that gap, the film's efficiency would be 0.6%.", "Without the coupling, by the same functional and shift, absorption would reach 1 per μm at 0.68 eV, which is 0.20 eV above its band gap of 0.48 eV; the spread between polarisations would be 0.30 eV; at 589 nm the absorption would be 18 per μm and the index 3.56; the film's efficiency would be 12.2%.", "With the coupling the unshifted direct gap is under 0.15 eV. In this sum one k-point at so narrow a gap stands for its whole cell of the mesh, or is missed, so the absorption near the edge and the permittivity can be out several times over."], "on_the_method": {"known_error": "Our tests don't cover a spectrum that fails its checks."}}, "run_times": {"this_property": ["r²SCAN single point, 2 runs (8 atoms): 13 s (45 k-points) and 20 s (128 k-points) on 4 vCPUs (Intel Xeon).", "r²SCAN single point with band energies (8 atoms, 72 k-points, bands at 103 k-points): 9 s on 16 vCPUs (Intel Xeon).", "r²SCAN single point with band energies (8 atoms, 72 k-points, bands at 11 k-points): 14 s on 4 vCPUs (Intel Xeon).", "HSE06 single point with band energies (8 atoms, 54 k-points, bands at 6 k-points): 26 s on 16 vCPUs (Intel Xeon).", "r²SCAN+SOC single point with band energies (8 atoms, 48 k-points, with a search for the band edges over many further k-points): 9 s on 16 vCPUs (Intel Xeon).", "r²SCAN+SOC ground state and band symmetries (8 atoms, 96 k-points): 84 s on 16 vCPUs (Intel Xeon).", "r²SCAN+SOC single point with independent-particle optics (8 atoms, 72 k-points, 1,944-point k-mesh for the optics, 192 bands): 11 min on 16 vCPUs (Intel Xeon).", "r²SCAN single point with independent-particle optics (8 atoms, 72 k-points, 1,944-point k-mesh for the optics, 96 bands): 39 s on 16 vCPUs (AMD EPYC).", "r²SCAN single point with independent-particle optics (8 atoms, 120 k-points, 60-point k-mesh for the optics, 96 bands, k·p interpolation between the k-points): 69 s on 4 vCPUs (Intel Xeon).", "Together these used 3.9 vCPU-hours."]}}